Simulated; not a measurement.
{"formula": "TaVMn", "space_group": "Cmcm", "property": "pair of antisites", "of": {"defect": "Ta and V on each other's sites", "charge": 0}, "method": {"name": "r²SCAN supercell, relaxed in a fixed cell", "program": "dft", "known_error": "It wasn't checked against measurement; in our tests larger cells changed it by up to 0.52 eV, and may change it by more where the two atoms aren't neighbours or leave their sites."}, "notes": ["Two nearby atoms of unlike elements, from among Mn, Ta and V, were exchanged in a supercell of 60 atoms that repeats every 10.0 Å, and all atoms were relaxed in the fixed cell.", "The values leave out spin–orbit coupling."], "structure": {"cell": {"a": 3.013, "b": 13.038, "c": 4.228}, "sites": [["Ta", "4c", 0, 0.0824, 0.25], ["V", "4c", 0, 0.7586, 0.25], ["Mn", "4c", 0, 0.4139, 0.25]], "relaxed_in": "r²SCAN", "starting_structure": "a calculated one from the Alexandria database"}, "values": {"energy_to_exchange_two_nearby_atoms_eV": 0.36}, "ground_state": {"method": "r²SCAN", "program": "dft", "energy_above_hull_meV_per_atom": 84, "magnetic_order": "none"}, "notes_on_the_results": {"notes": ["The cheapest pair is Ta–V (2.75 Å), whose exchange takes 0.36 eV.", "The mean distance to the atoms that were nearest to each site goes from 2.65 to 2.62 Å with V on Ta's site (1 Ta, 1 V and 6 Mn, which end at 2.55 to 2.74 Å) and from 2.62 to 2.66 Å with Ta on V's site (5 V, 1 Ta and 2 Mn, which end at 2.57 to 2.76 Å).", "A learned potential (PET-OMat) gave DFT its first guesses, and found no other low minimum by pushing the atoms around this pair, leaving aside any in which it goes back. Also relaxed: Ta–V (2.96 Å), 0.04 eV higher; Mn–V (2.52 Å), 0.31 eV higher. Part of that comparison is only on the relaxation's coarser k-points. Further pairs were relaxed only with that potential, which puts Mn–Ta (2.60 Å) and Mn–Ta (2.66 Å) higher, though it can misrank them.", "The remaining notes are on the crystal's structure and ground state.", "Another structure of this formula, one from Alexandria in space group Imma, lies 78 meV per atom below the crystal."]}, "run_times": {"this_property": ["The learned potential PET-OMat, relaxations of a supercell with an antisite pair (60 atoms, 5 defect positions): 26 s on 16 vCPUs (AMD EPYC).", "r²SCAN relaxation in a fixed cell, 5 runs (60 atoms, 24 k-points): from 59 s (4 steps) to 6.5 min (spin-polarised, 5 steps) on 16 vCPUs, summing to 15 min.", "r²SCAN single point, 7 runs (60 atoms): from 5.0 min (24 k-points, spin-polarised) to 11 min (180 k-points) on 16 vCPUs (Intel Xeon), summing to 50 min.", "r²SCAN single point, 2 runs (6 atoms): 12 s (240 k-points) and 34 s (1,800 k-points) on 4 vCPUs (Intel Xeon).", "Together these used 18 vCPU-hours.", "Its runs, timed or not, include those on the perfect crystal."]}}